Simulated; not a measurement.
{"formula": "Co2AuGe4", "space_group": "R-3m", "property": "optical response and colour of a metal", "method": {"name": "r²SCAN", "program": "dft", "known_error": "In our tests on 21 metals, its reflectance near 633 nm missed the measured one by 4 percentage points in the median, but by 19 to 28 in copper, TiN and AuAl₂, and in an earlier test by 38 in VN."}, "notes": ["The spectrum is that of independent particles, without local fields or spin–orbit coupling. The free electrons' damping isn't calculated, but taken as 0.1 eV. The transitions between bands are smeared by 0.1 eV, and their lifetimes, which would smooth peaks and dips, are left out.", "A reflectance is a flat surface's at normal incidence, and the colour is that of its mirror reflection in daylight. They and ε are means over polarisations. The film is free-standing and has that mean ε, and the sunlight is AM1.5G. The sphere is far smaller than the wavelength, and a value for a range is a mean over photon energy. The dip is the lowest clear local minimum from 390 to 750 nm, and its place is only rough.", "The lowest plasmon is taken as the first energy at which ε₁ rises through zero with an ε₂ under 2, or under 5 if that zero is sharp. The strongest peak of energy loss can lie far higher. Over 8 eV ε₁ often grazes zero, so the plasmon can be many eV wide, and another zero could have counted. Its energy hasn't been tested against measurement.", "The remaining notes are on the crystal's structure and ground state.", "r²SCAN puts the magnetic metals Cr, Fe and Co too low in energy beside many of their compounds, so one that has been made can seem unstable, most of all where that element is among its competing phases."], "structure": {"cell": {"a": 3.812, "c": 25.642}, "sites": [["Co", "6c", 0, 0, 0.1013], ["Au", "3a", 0, 0, 0], ["Ge", "6c", 0, 0, 0.1963], ["Ge", "6c", 0, 0, 0.3965]], "relaxed_in": "r²SCAN", "starting_structure": "a calculated one from the Alexandria database"}, "values": {"unscreened_plasma_energy_of_free_electrons_eV": 5.32, "least_unscreened_plasma_energy_over_polarisations_eV": 3.05, "polarisation_of_plasmon_and_onset": "across c", "lowest_plasmon_eV": 18.21, "interband_onset_eV": null, "reflectance_percent": {"450 nm": 51, "550 nm": 50, "633 nm": 52, "650 nm": 53}, "permittivity_at_633_nm": {"ε1": 1.7, "ε2": 17}, "dip_in_reflectance": {"wavelength_nm": 400, "reflectance_percent": 45}, "interband_ε2": {"0.5 eV": 61, "0.75 eV": 25, "1 eV": 19, "1.25 eV": 20, "1.5 eV": 20, "2 eV": 17, "3 eV": 14, "5 eV": 11}, "colour_CIELAB": {"L*": 76, "a*": 2, "b*": 0, "C*": 2}, "sunlight_absorbed_by_an_opaque_piece_percent": 43, "daylight_through_a_10_nm_film_percent": 27, "width_of_hyperbolic_range_eV": 0.0, "absorption_of_a_small_sphere_in_water_um2_per_um3": {"400 to 700 nm": 14, "700 to 1350 nm": 5.5}, "mean_interband_ε2_from_800_to_2500_nm": 25}, "ground_state": {"method": "r²SCAN", "program": "dft", "energy_above_hull_meV_per_atom": 47, "magnetic_order": "none"}, "notes_on_the_results": {"notes": ["The free electrons' plasma energy is 5.32 eV (6.2 across c and 3.0 along c). The plasmon is given for light polarised across c, where the crystal conducts best. That polarisation's ε₁ first rises through zero at 2.38 eV, but with an ε₂ of 16 that is too damped to count as a plasmon. The lowest zero that is sharp, or has little loss, is the plasmon at 18.21 eV.", "Up to 8 eV, the mean ε₂ of the transitions between bands has a local peak of 19 at 3.5 eV. For light polarised across c, the ε₂ of the transitions between bands is already over 1 at 0.3 eV, the lowest energy that is looked at, so no onset is given. A clear window, in which it stays under 1 just above the plasmon, is looked for only where the plasmon lies under 5 eV.", "At 633 nm, by axis, ε is −3.4 + 17i across c and 12 + 17i along c. Depending on the polarisation, it reflects 56% across c and 46% along c, a contrast of 10 points.", "The absorption of a small sphere of it in water has no strong, clear peak between 0.5 and 5 eV, but rises to 47 μm² per μm³ by 5 eV. The sphere's plasmon needs ε₁ near −3.5 and a small ε₂.", "From 0.79 eV to 2.38 eV, ε₁ is negative for one polarisation and positive for another, and that is the widest of several such stretches. But to count as hyperbolic it has to be larger in size than ε₂ in both, and no such range is 0.05 eV wide. Within that stretch it comes nearest at 1.17 eV, where ε is −13 + 23i across c and 9.7 + 18i along c."]}, "run_times": {"this_property": ["r²SCAN single point with independent-particle optics (7 atoms, 722 k-points, 44 empty bands, k·p interpolation between the k-points): 34 min on 4 vCPUs (AMD EPYC)."]}}